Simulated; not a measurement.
{"material": "SrHf₀.₇₅Ti₀.₂₅O₃/CaZrO₃ on KTaO₃(001)", "family": "junctions of perovskite oxides", "design": {"substrate": "KTaO3", "face": "001", "first": "SrHf0.75Ti0.25O3", "second": "CaZrO3"}, "junction": "SrHf₀.₇₅Ti₀.₂₅O₃/CaZrO₃ on KTaO₃(001)", "structure": "perovskite", "substrate": "KTaO₃", "face": "(001)", "method": {"program": "dft", "version": "0.2.0 for most permittivities and relaxations of superlattices", "settings": "PAW at 520 eV. Each layer is relaxed in r²SCAN as a strained bulk crystal. Its band edges are those of a dielectric-dependent hybrid, which is PBE0 with its share of exact exchange set once to the inverse of the layer's electronic permittivity in r²SCAN. r²SCAN adds the shifts from a finer k-mesh and from spin–orbit coupling. The potentials at the atoms of an r²SCAN superlattice line up the two layers, whose middles are held while the interfaces relax, and the barriers are the mean of its two interfaces'."}, "check_against_measurements": {"summary": "The barrier for holes was compared with five measured junctions (Schafranek et al., 2011; Treske et al., 2015; Baniecki et al., 2017; Kim et al., 2019; Hoffmann et al., 2026), which are too few for a verdict. Two of the five are photoemission values that their authors think 0.3 and 0.4 eV too small, and two more junctions were left out since laboratories disagree. Its mean error was 0.58 eV in a value, more than the measured values' mean size of 0.34 eV, and 0.43 eV in a change between two junctions, which beats predicting no change (0.73 eV) only through one of the five. Two barriers calculated as 1.1 eV were measured as 0.16 and 0.30 eV, and one calculated as −0.54 eV as 0.15 eV. HSE06, which hadn't been chosen beforehand, did better on the same five, with 0.37 eV in a value and 0.16 eV in a change. The barrier for electrons did worse than predicting no change, with a mean error of 1.2 eV on six junctions, whose values were derived from valence offsets and gaps, or from tunnelling fits that their authors call underestimates (Kim et al., 2017 and 2019; Cho et al., 2021). Alloys and the gaps are unchecked.", "properties": {"barrier for holes": {"bar": "missed, with too few cases, an error in a change of 0.43 eV, against a bar of 0.35 and 0.73 for predicting no change, and an error in a value of 0.58 eV, against a bar of 0.17", "least_change_taken_as_resolved": "0.75 eV"}}, "failed": {"barrier for electrons": "an error in a change of 0.83 eV, against a bar of 0.13 and 0.27 for predicting no change"}}, "warnings": "An alloy is one small ordered cell, the interfaces are undoped, and the atoms don't vibrate. Whether a layer could be grown, or would relax its strain, separate or take another structure, is untested. Each bulk layer keeps a centre of inversion, so a ferroelectric is calculated unpolarised. The superlattice's free planes can polarise. In five junctions with a titanate, barring their moves in the plane changed the r²SCAN line-up by up to 0.05 eV. Relaxed in the DFT code's r²SCAN, eleven alloys' lattice constants lay from 0.1% below to 0.8% above the interpolated ones, so an alloy's strains can be out by that much. Two B cations in equal amounts are in rock-salt order, whose gap may be far from a random alloy's. The layers share an AO plane at one interface and a BO₂ plane at the other, and the barriers are the mean of the two. Those planes leave no charge even where the cations' valences differ, so any electron gas is left out.", "definitions": "The barrier for electrons is the second layer's conduction edge less the first's, and that for holes is the first's valence edge less the second's. Of the four methods, the last is the result, and the only one that the check against measurements speaks of. The substrate only sets the lattice in the plane. Strain is positive under tension, against a lattice that in an alloy is interpolated linearly between calculated ones.", "barriers_from_the_first_layer_into_the_second_eV": {"r²SCAN": {"electrons": 1.163, "holes": 0.069}, "HSE06": {"electrons": 1.059, "holes": 0.07}, "dielectric-dependent hybrid": {"electrons": 1.098, "holes": 0.113}, "that hybrid with spin–orbit coupling": {"electrons": 1.1, "holes": 0.154}}, "calculated_alignment": "straddling (type I)", "layers": [{"material": "SrHf₀.₇₅Ti₀.₂₅O₃", "is_an_ordered_model_of_an_alloy": true, "strains_along_the_cell_vectors_in_the_plane_percent": [-1.28, -1.28], "principal_strains_in_the_plane_percent": [-1.28, -1.28], "strain_along_the_growth_percent": 1.52, "mean_bonds_A": {"Hf–O": 2.065, "Ti–O": 1.973}, "mean_B_O_B_angles_degrees": {"in the plane": 158.3, "across the plane": 170.5}, "electronic_permittivity_r2scan": 4.42, "share_of_exact_exchange": 0.226, "orbitals_of_the_edges_r2scan": {"valence": {"O 2p": 0.98, "Hf 5p": 0.009, "Hf 4f": 0.009}, "conduction": {"O 2p": 0.021, "Hf 5d": 0.212, "Ti 3d": 0.765}}, "gap_eV": {"r²SCAN": 3.289, "HSE06": 4.458, "dielectric-dependent hybrid": 4.983, "that hybrid with spin–orbit coupling": 4.924}, "structure_before_relaxing_A": {"symbols": ["O", "O", "O", "O", "O", "O", "O", "O", "O", "O", "O", "O", "Hf", "Hf", "Hf", "Ti", "Sr", "Sr", "Sr", "Sr"], "cell": [[5.643, 0.0, 0.0], [0.0, 5.643, 0.0], [0.0, 0.0, 8.145578]], "positions": [[1.269675, 1.551825, -0.203656], [4.091175, 1.269675, 0.203656], [1.551825, 4.373325, -0.203656], [4.373325, 4.091175, 0.203656], [0.282127, 0.0, 2.036394], [2.539373, 2.8215, 2.036394], [1.551825, 1.269675, 4.276444], [4.373325, 1.551825, 3.869133], [1.269675, 4.091175, 4.276444], [4.091175, 4.373325, 3.869133], [-0.282127, 0.0, 6.109183], [3.103627, 2.8215, 6.109183], [0.0, 0.0, 0.0], [2.8215, 2.8215, 0.0], [0.0, 0.0, 4.072789], [2.8215, 2.8215, 4.072789], [2.8215, 0.0, 2.036394], [0.0, 2.8215, 2.036394], [2.8215, 0.0, 6.109183], [0.0, 2.8215, 6.109183]]}, "structure_after_relaxing_A": {"symbols": ["O", "O", "O", "O", "O", "O", "O", "O", "O", "O", "O", "O", "Hf", "Hf", "Hf", "Ti", "Sr", "Sr", "Sr", "Sr"], "cell": [[5.643, 0.0, 0.0], [0.0, 5.643, 0.0], [0.013905, -0.024173, 8.206044]], "positions": [[1.094273, 1.719145, 8.048773], [3.893473, 1.074188, 0.004702], [1.763432, 4.544639, 8.201343], [4.562632, 3.899682, 0.157272], [0.12855, 0.121954, 2.060133], [2.705555, 2.705579, 2.10995], [1.636252, 1.25772, 4.257391], [4.384195, 1.621924, 4.096844], [1.27271, 3.996903, 4.109201], [4.020653, 4.361107, 3.948653], [5.528355, -0.146127, 6.145911], [2.95135, 2.913248, 6.096094], [-0.0, -0.0, -0.0], [2.8215, 2.8215, -0.0], [0.006953, -0.012086, 4.103022], [2.828453, 2.809414, 4.103022], [2.813478, 0.008206, 2.097971], [0.023854, 2.795443, 2.11886], [2.843427, -0.032378, 6.108073], [-0.009949, 2.823384, 6.087184]]}}, {"material": "CaZrO₃", "is_an_ordered_model_of_an_alloy": false, "strains_along_the_cell_vectors_in_the_plane_percent": [-0.49, -0.49], "principal_strains_in_the_plane_percent": [-0.49, -0.49], "strain_along_the_growth_percent": 0.29, "mean_bonds_A": {"Zr–O": 2.096}, "mean_B_O_B_angles_degrees": {"in the plane": 145.6, "across the plane": 144.7}, "electronic_permittivity_r2scan": 4.26, "share_of_exact_exchange": 0.235, "orbitals_of_the_edges_r2scan": {"valence": {"O 2p": 0.989, "Zr 4p": 0.011}, "conduction": {"O 2p": 0.033, "Zr 4d": 0.967}}, "gap_eV": {"r²SCAN": 4.521, "HSE06": 5.586, "dielectric-dependent hybrid": 6.194, "that hybrid with spin–orbit coupling": 6.178}, "structure_before_relaxing_A": {"symbols": ["O", "O", "O", "O", "O", "O", "O", "O", "O", "O", "O", "O", "Zr", "Zr", "Zr", "Zr", "Ca", "Ca", "Ca", "Ca"], "cell": [[5.643, 0.0, 0.0], [0.0, 5.643, 0.0], [0.0, 0.0, 8.043853]], "positions": [[1.269675, 1.551825, -0.201096], [4.091175, 1.269675, 0.201096], [1.551825, 4.373325, -0.201096], [4.373325, 4.091175, 0.201096], [0.28215, 0.0, 2.010963], [2.53935, 2.8215, 2.010963], [1.269675, 1.551825, 4.223023], [4.091175, 1.269675, 3.82083], [1.551825, 4.373325, 4.223023], [4.373325, 4.091175, 3.82083], [-0.28215, 0.0, 6.03289], [3.10365, 2.8215, 6.03289], [0.0, 0.0, 0.0], [2.8215, 2.8215, 0.0], [0.0, 0.0, 4.021927], [2.8215, 2.8215, 4.021927], [2.8215, 0.0, 2.010963], [0.0, 2.8215, 2.010963], [2.8215, 0.0, 6.03289], [0.0, 2.8215, 6.03289]]}, "structure_after_relaxing_A": {"symbols": ["O", "O", "O", "O", "O", "O", "O", "O", "O", "O", "O", "O", "Zr", "Zr", "Zr", "Zr", "Ca", "Ca", "Ca", "Ca"], "cell": [[5.643, 0.0, 0.0], [0.0, 5.643, 0.0], [0.0, 0.0, 8.043001]], "positions": [[1.115718, 1.703704, 7.587001], [3.937218, 1.117796, 0.456], [1.705782, 4.525204, 7.587001], [4.527282, 3.939296, 0.456], [0.597996, 0.226672, 2.01075], [2.223504, 3.048172, 2.01075], [1.115718, 1.703704, 4.477501], [3.937218, 1.117796, 3.565501], [1.705782, 4.525204, 4.477501], [4.527282, 3.939296, 3.565501], [5.045004, -0.226672, 6.032251], [3.419496, 2.594828, 6.032251], [0.0, 0.0, 0.0], [2.8215, 2.8215, 0.0], [-0.0, -0.0, 4.021501], [2.8215, 2.8215, 4.021501], [2.88298, -0.262074, 2.01075], [-0.06148, 2.559426, 2.01075], [2.76002, 0.262074, 6.032251], [0.06148, 3.083574, 6.032251]]}}], "superlattice": {"thicknesses_A": {"CaZrO₃": 22.1, "SrHf₀.₇₅Ti₀.₂₅O₃": 26.7}, "atoms_held": [1, 3, 6, 8, 11, 14, 17, 20, 23, 26, 29, 31, 34, 36, 39, 42, 45, 48, 51, 53, 56, 59, 63, 66, 70, 73, 76, 79, 82, 85, 89, 92, 95, 98, 102, 105, 108, 111, 115, 118], "structure_before_relaxing_A": {"symbols": ["O", "O", "O", "O", "O", "O", "O", "O", "O", "O", "O", "O", "O", "O", "O", "O", "O", "O", "O", "O", "O", "O", "O", "O", "O", "O", "O", "O", "O", "O", "O", "O", "O", "Zr", "Zr", "Zr", "Zr", "Zr", "Zr", "Zr", "Zr", "Zr", "Zr", "Zr", "Ca", "Ca", "Ca", "Ca", "Ca", "Ca", "Ca", "Ca", "Ca", "Ca", "Ca", "O", "O", "O", "O", "O", "O", "O", "O", "O", "O", "O", "O", "O", "O", "O", "O", "O", "O", "O", "O", "O", "O", "O", "O", "O", "O", "O", "O", "O", "O", "O", "O", "O", "O", "O", "O", "O", "O", "O", "Hf", "Hf", "Hf", "Hf", "Hf", "Hf", "Hf", "Hf", "Hf", "Hf", "Ti", "Ti", "Ti", "Sr", "Sr", "Sr", "Sr", "Sr", "Sr", "Sr", "Sr", "Sr", "Sr", "Sr", "Sr", "Sr"], "cell": [[5.643, 0.0, 0.0], [0.0, 5.643, 0.0], [0.045191, -0.078562, 48.787896]], "positions": [[1.160909, 1.625142, 48.331896], [1.115718, 1.703704, 7.587001], [1.115718, 1.703704, 15.630002], [3.937218, 1.117796, 8.499001], [3.937218, 1.117796, 16.542002], [1.750973, 4.446642, 48.331896], [1.705782, 4.525204, 7.587001], [1.705782, 4.525204, 15.630002], [4.527282, 3.939296, 8.499001], [4.527282, 3.939296, 16.542002], [0.597996, 0.226672, 2.01075], [0.597996, 0.226672, 10.053751], [0.597996, 0.226672, 18.096752], [2.223504, 3.048172, 2.01075], [2.223504, 3.048172, 10.053751], [2.223504, 3.048172, 18.096752], [1.115718, 1.703704, 4.477501], [1.115718, 1.703704, 12.520502], [1.115718, 1.703704, 20.563503], [3.937218, 1.117796, 3.565501], [3.937218, 1.117796, 11.608502], [3.937218, 1.117796, 19.651503], [1.705782, 4.525204, 4.477501], [1.705782, 4.525204, 12.520502], [1.705782, 4.525204, 20.563503], [4.527282, 3.939296, 3.565501], [4.527282, 3.939296, 11.608502], [4.527282, 3.939296, 19.651503], [5.045004, 5.416328, 6.032251], [5.045004, 5.416328, 14.075252], [3.419496, 2.594828, 6.032251], [3.419496, 2.594828, 14.075252], [3.419496, 2.594828, 22.118253], [-0.0, -0.0, -0.0], [5.643, -0.0, 8.043001], [5.643, -0.0, 16.086002], [2.8215, 2.8215, 8.043001], [2.8215, 2.8215, 16.086002], [5.643, -0.0, 4.021501], [5.643, -0.0, 12.064502], [5.643, -0.0, 20.107503], [2.8215, 2.8215, 4.021501], [2.8215, 2.8215, 12.064502], [2.8215, 2.8215, 20.107503], [2.88298, 5.380926, 2.01075], [2.88298, 5.380926, 10.053751], [2.88298, 5.380926, 18.096752], [5.58152, 2.559426, 2.01075], [5.58152, 2.559426, 10.053751], [5.58152, 2.559426, 18.096752], [2.76002, 0.262074, 6.032251], [2.76002, 0.262074, 14.075252], [0.06148, 3.083574, 6.032251], [0.06148, 3.083574, 14.075252], [0.06148, 3.083574, 22.118253], [1.083844, 1.737275, 24.012493], [1.097749, 1.713102, 32.218537], [1.111654, 1.688929, 40.424581], [3.896949, 1.068145, 24.174466], [3.910854, 1.043972, 32.38051], [3.924759, 1.019799, 40.586554], [3.893473, 1.074188, 0.004702], [1.753003, 4.562769, 24.165063], [1.766908, 4.538596, 32.371107], [1.780813, 4.514423, 40.577151], [4.566108, 3.893639, 24.327036], [4.580013, 3.869466, 32.53308], [4.593918, 3.845293, 40.739124], [4.562632, 3.899682, 0.157272], [0.132026, 0.115911, 26.229897], [0.145931, 0.091738, 34.435941], [0.159836, 0.067565, 42.641985], [2.709031, 2.699536, 26.279714], [2.722936, 2.675363, 34.485758], [2.736841, 2.65119, 42.691802], [1.639728, 1.251677, 28.427155], [1.653633, 1.227504, 36.633199], [1.667538, 1.203331, 44.839243], [4.387671, 1.615881, 28.266608], [4.401576, 1.591708, 36.472652], [4.415481, 1.567535, 44.678696], [1.276186, 3.99086, 28.278965], [1.290091, 3.966687, 36.485009], [1.303996, 3.942514, 44.691053], [4.024129, 4.355064, 28.118417], [4.038034, 4.330891, 36.324461], [4.051939, 4.306718, 44.530505], [5.517926, 5.515003, 22.109631], [5.531831, 5.49083, 30.315675], [5.545736, 5.466657, 38.521719], [5.559641, 5.442484, 46.727763], [2.954826, 2.907205, 30.265858], [2.968731, 2.883032, 38.471902], [2.982636, 2.858859, 46.677946], [5.646476, -0.006043, 24.169764], [5.660381, -0.030216, 32.375808], [5.674286, -0.054389, 40.581852], [2.824976, 2.815457, 24.169764], [2.838881, 2.791284, 32.375808], [2.852786, 2.767111, 40.581852], [2.8215, 2.8215, -0.0], [5.653429, -0.018129, 28.272786], [5.667334, -0.042302, 36.47883], [5.681239, -0.066475, 44.684874], [2.831929, 2.803371, 28.272786], [2.845834, 2.779198, 36.47883], [2.859739, 2.755025, 44.684874], [2.816954, 0.002163, 26.267735], [2.830859, -0.02201, 34.473779], [2.844764, -0.046183, 42.679823], [0.02733, 2.7894, 26.288624], [0.041235, 2.765227, 34.494668], [0.05514, 2.741054, 42.700712], [2.832998, -0.014248, 22.071793], [2.846903, -0.038421, 30.277837], [2.860808, 5.580406, 38.483881], [2.874713, 5.556233, 46.689925], [5.636527, 2.817341, 30.256948], [5.650432, 2.793168, 38.462992], [5.664337, 2.768995, 46.669036]]}, "structure_after_relaxing_A": {"symbols": ["O", "O", "O", "O", "O", "O", "O", "O", "O", "O", "O", "O", "O", "O", "O", "O", "O", "O", "O", "O", "O", "O", "O", "O", "O", "O", "O", "O", "O", "O", "O", "O", "O", "Zr", "Zr", "Zr", "Zr", "Zr", "Zr", "Zr", "Zr", "Zr", "Zr", "Zr", "Ca", "Ca", "Ca", "Ca", "Ca", "Ca", "Ca", "Ca", "Ca", "Ca", "Ca", "O", "O", "O", "O", "O", "O", "O", "O", "O", "O", "O", "O", "O", "O", "O", "O", "O", "O", "O", "O", "O", "O", "O", "O", "O", "O", "O", "O", "O", "O", "O", "O", "O", "O", "O", "O", "O", "O", "O", "Hf", "Hf", "Hf", "Hf", "Hf", "Hf", "Hf", "Hf", "Hf", "Hf", "Ti", "Ti", "Ti", "Sr", "Sr", "Sr", "Sr", "Sr", "Sr", "Sr", "Sr", "Sr", "Sr", "Sr", "Sr", "Sr"], "cell": [[5.643, 0.0, 0.0], [0.0, 5.643, 0.0], [0.045191, -0.078562, 48.787896]], "positions": [[1.143397, 1.659383, 48.45047], [1.115718, 1.703704, 7.587001], [1.119778, 1.699792, 15.612438], [3.937218, 1.117796, 8.499001], [3.934362, 1.116821, 16.549173], [1.784352, 4.484793, 48.471603], [1.705782, 4.525204, 7.587001], [1.700847, 4.522866, 15.633496], [4.527282, 3.939296, 8.499001], [4.526925, 3.942367, 16.54741], [0.571179, 0.229974, 2.020582], [0.597996, 0.226672, 10.053751], [0.594527, 0.257031, 18.08721], [2.257819, 3.036383, 1.992719], [2.223504, 3.048172, 10.053751], [2.226175, 3.023143, 18.086847], [1.121395, 1.693559, 4.475624], [1.115718, 1.703704, 12.520502], [1.06655, 1.757785, 20.566852], [3.918255, 1.101001, 3.550805], [3.937218, 1.117796, 11.608502], [3.929104, 1.123865, 19.707198], [1.692301, 4.511819, 4.47082], [1.705782, 4.525204, 12.520502], [1.733132, 4.561682, 20.40408], [4.538882, 3.92539, 3.550423], [4.527282, 3.939296, 11.608502], [4.507275, 3.963669, 19.670032], [5.03587, 5.41504, 6.032046], [5.045004, 5.416328, 14.075252], [3.422266, 2.594135, 6.026385], [3.419496, 2.594828, 14.075252], [3.314175, 2.7705, 22.160673], [0.025261, -0.009816, 0.026095], [5.643, 0.0, 8.043001], [5.639009, 0.007724, 16.080057], [2.8215, 2.8215, 8.043001], [2.821504, 2.82049, 16.082528], [5.626754, 0.003418, 4.028218], [5.643, 0.0, 12.064502], [5.663363, 0.000654, 20.080524], [2.828893, 2.823398, 4.014218], [2.8215, 2.8215, 12.064502], [2.790978, 2.81859, 20.098073], [2.861548, 5.393511, 1.955091], [2.88298, 5.380926, 10.053751], [2.877016, 5.374552, 18.120538], [5.596475, 2.573958, 1.963288], [5.58152, 2.559426, 10.053751], [5.574021, 2.578417, 18.112695], [2.747837, 0.263567, 6.020641], [2.76002, 0.262074, 14.075252], [0.068311, 3.083061, 6.02386], [0.06148, 3.083574, 14.075252], [-0.003304, 3.040452, 22.212216], [1.119852, 1.725696, 23.84056], [1.097749, 1.713102, 32.218537], [1.109824, 1.688998, 40.403877], [3.919614, 1.093768, 24.411422], [3.910854, 1.043972, 32.38051], [3.94623, 1.041515, 40.657672], [3.937322, 1.142958, 0.351822], [1.704741, 4.519936, 24.040007], [1.766908, 4.538596, 32.371107], [1.787589, 4.521816, 40.512581], [4.547763, 3.938318, 24.480877], [4.580013, 3.869466, 32.53308], [4.5762, 3.86242, 40.772658], [4.513495, 3.944991, 0.3641], [0.281299, 0.124714, 26.238724], [0.145931, 0.091738, 34.435941], [0.272985, 0.031859, 42.647267], [2.595434, 2.741186, 26.305894], [2.722936, 2.675363, 34.485758], [2.616318, 2.751403, 42.691201], [1.608063, 1.287538, 28.492586], [1.653633, 1.227504, 36.633199], [1.39169, 1.48881, 44.903918], [4.341933, 1.561192, 28.215512], [4.401576, 1.591708, 36.472652], [4.136639, 1.30392, 44.494985], [1.319104, 4.026729, 28.356091], [1.290091, 3.966687, 36.485009], [1.577512, 4.233192, 44.858275], [4.085922, 4.298878, 28.086226], [4.038034, 4.330891, 36.324461], [4.315778, 4.050713, 44.450936], [5.274843, 5.41261, 22.147839], [5.501027, 5.503283, 30.318084], [5.545736, 5.466657, 38.521719], [5.343447, 5.500918, 46.7267], [2.998567, 2.906071, 30.272955], [2.968731, 2.883032, 38.471902], [3.174476, 2.722838, 46.667258], [5.632514, 0.029684, 24.172752], [5.660381, -0.030216, 32.375808], [5.687517, -0.062997, 40.588353], [2.85521, 2.838027, 24.208458], [2.838881, 2.791284, 32.375808], [2.837984, 2.766262, 40.585169], [2.789876, 2.820036, -0.011199], [5.66022, -0.022389, 28.274612], [5.667334, -0.042302, 36.47883], [5.675268, -0.046985, 44.692272], [2.81593, 2.794686, 28.286497], [2.845834, 2.779198, 36.47883], [2.87795, 2.769361, 44.681696], [2.819752, -0.034174, 26.315155], [2.830859, -0.02201, 34.473779], [2.866414, -0.130471, 42.679118], [0.02076, 2.782682, 26.33513], [0.041235, 2.765227, 34.494668], [0.045835, 2.694802, 42.693891], [2.792552, 0.18817, 22.188468], [2.85035, -0.044765, 30.287114], [2.860808, 5.580406, 38.483881], [2.843326, 5.70236, 46.632034], [5.6241, 2.811231, 30.261445], [5.650432, 2.793168, 38.462992], [5.697356, 2.865592, 46.631725]]}}, "run_times": ["r²SCAN relaxation of a strained layer in the DFT code, 4 runs (20 atoms): 21 to 64 s each on 16 vCPUs (AMD EPYC).", "r²SCAN bands and permittivity of a strained layer in the DFT code, 2 runs (20 atoms): 45 to 113 s each on 16 vCPUs (AMD EPYC).", "r²SCAN, HSE06, dielectric-dependent hybrid and spin–orbit levels of a strained layer in the DFT code, 2 runs (20 atoms): 83 to 539 s each on 16 vCPUs (AMD EPYC, Intel Xeon).", "r²SCAN relaxation of the superlattice (120 atoms): 553 s on 16 vCPUs (AMD EPYC)."]}